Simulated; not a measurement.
{"formula": "Au2SnAs", "space_group": "R-3m", "property": "Mössbauer parameters", "of": {"nucleus": "119Sn"}, "method": {"name": "r²SCAN", "program": "dft", "known_error": "In our tests its isomer shifts missed 27 measured ones by 0.12 mm/s on average, and its splittings were typically a quarter off, and too large for tin(II)."}, "notes": ["The parameters are for atoms at rest. Velocities are for the γ ray of 23.87 keV. The splitting has the sign of eQVzz, for the excited level's tabulated quadrupole moment Q of −132 mb (Stone, IAEA, INDC(NDS)-0833, 2021).", "The isomer shift is against CaSnO₃ or SnO₂, from the density at the nucleus by a straight line that is fitted to the measured shifts of 27 sites. How well it ranks similar crystals hasn't been tested.", "Spin–orbit coupling is left out, which can move the gradients at and beside Au and Sn. In our tests it moved some heavy elements' by next to nothing, and Bi's in Bi₂Se₃ by over half."], "structure": {"cell": {"a": 3.924, "c": 19.065}, "sites": [["Au", "6c", 0, 0, 0.2432], ["Sn", "3a", 0, 0, 0], ["As", "3b", 0, 0, 0.5]], "relaxed_in": "r²SCAN", "starting_structure": "a calculated one from the Alexandria database"}, "values": {"sites": {"Sn": {"isomer_shift_mm_per_s": 2.42, "quadrupole_splitting_mm_per_s": 0.02, "Vzz_1e21_V_per_m2": -0.27, "asymmetry": 0, "Vzz_axis": "along c"}}}, "ground_state": {"method": "r²SCAN", "program": "dft", "energy_above_hull_meV_per_atom": 112, "magnetic_order": "none"}, "notes_on_the_results": {"notes": ["By Löwdin's projections, Sn's valence shell holds 1.72 s and 2.50 p electrons, of which the p orbital along the axis of Vzz holds 0.84 electrons, and the two across it 0.83 each on average. These counts move charge from anions to cations, so they compare only between sites with like neighbours, and to about 0.03 electron. In our tests an imbalance of under 0.2 electron followed the gradient poorly. In a few test crystals an s electron was worth about +3.6 mm/s of shift, and a p electron −0.4."]}, "run_times": {"this_property": ["r²SCAN single point with electric field gradients, 2 runs (4 atoms): 7 s (5,324 k-points) and 33 s (13,500 k-points) on 16 vCPUs.", "r²SCAN single point (4 atoms, 2,916 k-points): 39 s on 4 vCPUs (Intel Xeon).", "Together these used 13 vCPU-minutes."]}}